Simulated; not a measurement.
{"formula": "Sr2PtCu3Ge4", "space_group": "P-4m2", "property": "Bader charges", "method": {"name": "r²SCAN, with Bader's analysis of the density", "program": "our DFT code", "known_error": "In our tests on over 100 crystals, our DFT code's and VASP's mean charges of an element differed by 0.01 e in the median, and by about 0.3 e at most, in perchlorates, where our DFT code's match a calculation with all the electrons."}, "notes": ["Sites are numbered by element in the order of the structure's list, and are given only where an element's atoms differ by 0.05 e or more.", "A Bader charge is not an oxidation state: in a salt it's usually smaller, and in an alloy it also counts how the atoms share the space.", "Our own script averages the atoms' charges, and gives any maximum of the density on a bond between two like atoms of a non-metal or metalloid to those atoms.", "Electrons between the atoms, as in an electride, count as an atom's unless the density has a maximum there.", "The values leave out spin–orbit coupling."], "values": {"mean_charges_e": {"Sr": 1.39, "Pt": -1.04, "Cu": -0.21, "Ge": -0.27}, "charges_of_unlike_sites_e": {"Cu1": -0.04, "Cu2": -0.3, "Ge1": -0.34, "Ge2": -0.35, "Ge3": -0.2}, "mean_basin_volumes_Å3": {"Sr": 17.8, "Pt": 23.7, "Cu": 15.8, "Ge": 20.2}}, "structure": {"cell": {"a": 4.297, "c": 10.164}, "sites": [["Sr", "2g", 0, 0.5, 0.2515], ["Pt", "1a", 0, 0, 0], ["Cu", "1b", 0.5, 0.5, 0], ["Cu", "2g", 0, 0.5, 0.6266], ["Ge", "1c", 0.5, 0.5, 0.5], ["Ge", "1d", 0, 0, 0.5], ["Ge", "2g", 0, 0.5, 0.872]], "relaxed_in": "r²SCAN", "starting_structure": "a calculated one from the Alexandria database"}, "ground_state": {"method": "r²SCAN", "program": "our DFT code", "energy_above_hull_meV_per_atom": 45, "magnetic_order": "none"}, "run_times": {"this_property": ["Our DFT code, r²SCAN single point with Bader charges (10 atoms, 486 k-points): 30 s on 4 vCPUs (AMD EPYC)."]}}